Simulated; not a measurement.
{"formula": "Ca4Nb2O9", "space_group": "P-1", "property": "effective masses", "method": {"name": "r²SCAN without spin–orbit coupling or phonons, as the bare bands' conductivity masses, averaged over each edge's carriers at 300 K", "program": "The DFT code and BoltzTraP2 26.3.1", "known_error": "We have no test on bands as narrow as its holes', whose masses depend strongly on the functional, and whose real carriers often hop as small polarons, while in our tests the electrons' masses of 12 semiconductors were 8% off HSE06's."}, "notes": ["A carrier's mass is the harmonic mean over directions.", "The distance to the next band is the least at one k-point, among the states within 0.1 eV of the edge.", "A density-of-states mass gives the effective density of states at 300 K, and can lie under the conductivity mass where a band isn't parabolic.", "Values are capped at 50 mₑ. A heavier mass is only rough, and the interpolation's noise can make it far too light.", "The calculated cell is nearly 3 copies of a smaller one. That folds the bands, so the next band can be the same one, brought from another wavevector.", "The remaining notes are on the crystal's structure and ground state.", "In a wide-gap oxide of Ti, V, Nb, Ta, Mo or W, the gap in r²SCAN is typically 0 to 15% below the measured edge of absorption, by our tests."], "caution": "The crystal's structure or ground state is in some doubt; see the notes after the results.", "structure": {"cell": {"a": 8.023, "b": 9.749, "c": 11.291, "alpha": 72.29, "beta": 88.52, "gamma": 66.96}, "sites": [["Ca", "1a", 0, 0, 0], ["Ca", "1b", 0, 0, 0.5], ["Ca", "2i", 0.0352, 0.3639, 0.4121], ["Ca", "2i", 0.1164, 0.3128, 0.9361], ["Ca", "2i", 0.2289, 0.0122, 0.7296], ["Ca", "2i", 0.3032, 0.9885, 0.2569], ["Ca", "2i", 0.3368, 0.3303, 0.6652], ["Ca", "2i", 0.3727, 0.6884, 0.068], ["Ca", "2i", 0.4552, 0.6294, 0.6017], ["Nb", "1d", 0.5, 0, 0], ["Nb", "1f", 0.5, 0, 0.5], ["Nb", "2i", 0.1499, 0.6742, 0.8269], ["Nb", "2i", 0.1635, 0.6838, 0.3259], ["Nb", "2i", 0.3391, 0.3406, 0.1652], ["O", "2i", 0.0525, 0.353, 0.6178], ["O", "2i", 0.0665, 0.7646, 0.1516], ["O", "2i", 0.0921, 0.8844, 0.3443], ["O", "2i", 0.1105, 0.2641, 0.1734], ["O", "2i", 0.1612, 0.8333, 0.8911], ["O", "2i", 0.1662, 0.7804, 0.6608], ["O", "2i", 0.1907, 0.4876, 0.7849], ["O", "2i", 0.1903, 0.522, 0.0213], ["O", "2i", 0.2326, 0.0874, 0.5011], ["O", "2i", 0.245, 0.4362, 0.2893], ["O", "2i", 0.2752, 0.9851, 0.0582], ["O", "2i", 0.2822, 0.5498, 0.4986], ["O", "2i", 0.3804, 0.1133, 0.8287], ["O", "2i", 0.4075, 0.6488, 0.2766], ["O", "2i", 0.4201, 0.209, 0.0431], ["O", "2i", 0.4602, 0.6008, 0.8535], ["O", "2i", 0.4705, 0.1322, 0.3094], ["O", "2i", 0.4883, 0.8306, 0.4456]], "relaxed_in": "r²SCAN", "starting_structure": "a calculated one from the Materials Project"}, "values": {"electron_mass_mₑ": 1.4, "electron_masses_by_direction_mₑ": {"at 15° from [1−11]": 0.77, "at 10° from [11−1]": 1.2, "at 19° from [1−1−1]": "over 50"}, "electron_density_of_states_mass_mₑ": 2.7, "effective_density_of_conduction_states_at_300_K_per_cm3": 1.1e+20, "distance_to_the_next_conduction_band_eV": 0.38, "hole_mass_mₑ": 11, "hole_masses_by_direction_mₑ": {"at 3° from a": 4.0, "at 20° from b": 35, "at 4° from the normal to the ab plane": "over 50"}, "hole_density_of_states_mass_mₑ": 8.9, "effective_density_of_valence_states_at_300_K_per_cm3": 6.6e+20, "distance_to_the_next_valence_band_eV": 0.06}, "ground_state": {"method": "r²SCAN", "program": "dft", "energy_above_hull_meV_per_atom": 22, "magnetic_order": "none"}, "notes_on_the_results": {"notes": ["Electrons: 0.77 mₑ at 15° from [1−11], 1.25 at 10° from [11−1] and 640 at 19° from [1−1−1], with a harmonic mean of 1.43. Their density-of-states mass, with all bands and valleys, is 2.73 mₑ. At the edge's own wavevector, the next band lies 0.47 eV higher. Among the states within 0.1 eV of the edge, that vertical distance falls to about 0.38 eV.", "Holes: 3.95 mₑ at 3° from a, 35.3 at 20° from b and 380 at 4° from the normal to the ab plane, with a harmonic mean of 10.6. Their density-of-states mass, with all bands and valleys, is 8.88 mₑ. At the edge's own wavevector, the next band lies 0.18 eV lower. Among the states within 0.1 eV of the edge, that vertical distance falls to about 0.06 eV.", "The remaining notes are on the crystal's structure and ground state.", "The crystal lies 22 meV per atom above another structure of this formula, one from the Materials Project in space group P2_1/c."]}, "run_times": {"this_property": ["r²SCAN single point with band energies, 5 runs (60 atoms, 18 k-points): from 40 s (bands at 42 k-points) to 3.9 min (bands at 320 k-points) on 16 vCPUs (Intel Xeon), summing to 13 min.", "BoltzTraP2, band interpolation and Boltzmann transport (60 atoms, 12 bands, 559 irreducible k-points): 4 s on 4 vCPUs (AMD EPYC).", "Together these used 3.5 vCPU-hours."]}}